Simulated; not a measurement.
{"formula": "Mn5C2", "space_group": "C2/c", "property": "electric field gradients and quadrupole couplings", "method": {"name": "r²SCAN", "program": "dft", "known_error": "In our tests on 74 crystals, none a known magnet or with a U, 83 quadrupole couplings lay typically 10% from the measured ones, but small ones can be far off, and in four salts with nearly degenerate d orbitals Fe's Mössbauer splittings were mostly 1.6 to 3 times too large."}, "notes": ["The gradients are for atoms at rest. Vzz is the tensor's principal value of largest size. A coupling is the size of eQVzz/h, for the isotope's tabulated quadrupole moment Q (Stone, IAEA, INDC(NDS)-0833, 2021). A site's number counts its element's sites in the structure's order.", "The gradients are those of the magnetic state, whose order, uneven filling of the orbitals or slight distortion can give a site a gradient or an asymmetry that the structure's symmetry forbids. Where it makes a site's atoms differ, the largest is given. An NQR line leaves out the hyperfine field of that order, which would split it.", "The remaining notes are on the crystal's structure and ground state.", "r²SCAN can give a metal moments that are too large, or that the real one lacks, and can choose the wrong order.", "r²SCAN's large moments on Mn made several metals' volumes over 5% too large in our tests."], "caution": "Some of these results are doubtful; see the notes after them.", "values": {"sites": {"Mn1": {"Vzz_1e21_V_per_m2": -3.93, "asymmetry": 0.58, "Vzz_axis": "at 58° to its shortest bond (to C)", "isotope": "55Mn", "quadrupole_coupling_size_MHz": 31.4, "highest_NQR_line_MHz": 8.9}, "Mn2": {"Vzz_1e21_V_per_m2": -6.16, "asymmetry": 0.49, "Vzz_axis": "towards a neighbouring C", "isotope": "55Mn", "quadrupole_coupling_size_MHz": 49.2, "highest_NQR_line_MHz": 14.1}, "Mn3": {"Vzz_1e21_V_per_m2": 2.8, "asymmetry": 0.66, "Vzz_axis": "at 80° to its shortest bond (to C)", "isotope": "55Mn", "quadrupole_coupling_size_MHz": 22.4, "highest_NQR_line_MHz": 6.26}, "C": {"Vzz_1e21_V_per_m2": -0.82, "asymmetry": 0.9}}}, "structure": {"cell": {"a": 11.878, "b": 4.714, "c": 5.213, "beta": 97.23}, "sites": [["Mn", "4e", 0, 0.0834, 0.25], ["Mn", "8f", 0.1017, 0.4117, 0.9188], ["Mn", "8f", 0.2082, 0.0835, 0.3123], ["C", "8f", 0.104, 0.186, 0.5817]], "relaxed_in": "r²SCAN", "starting_structure": "a measured one from the Crystallography Open Database"}, "ground_state": {"method": "r²SCAN", "program": "dft", "energy_above_hull_meV_per_atom": 78, "magnetic_order": "ferrimagnetic"}, "notes_on_the_results": {"notes": ["By Löwdin's projections, Mn1's d orbitals hold 5.81 electrons, and dxy + dx²−y² − (dxz + dyz)/2 − dz² is −0.13, with z along the axis of Vzz; Mn2's d orbitals hold 5.64 electrons, and dxy + dx²−y² − (dxz + dyz)/2 − dz² is −0.06, with z along the axis of Vzz; Mn3's d orbitals hold 5.74 electrons, and dxy + dx²−y² − (dxz + dyz)/2 − dz² is −0.05, with z along the axis of Vzz. These counts move charge from anions to cations, so they compare only between sites with like neighbours, and to about 0.03 electron. A positive imbalance makes Vzz more positive, but uneven p orbitals, which aren't counted, often outweigh it.", "At C, a coarser mesh of k-points may change the gradient by up to a quarter, or by 0.04 × 10²¹ V/m² where it is small.", "Where the asymmetry is near 1, Vzz's sign and axis say little.", "The remaining notes are on the crystal's structure and ground state.", "Its volume ends 7% larger than in the measured structure from which it began, which is beyond the usual error."]}, "run_times": {"this_property": ["r²SCAN single point with electric field gradients, 2 runs (14 atoms, spin-polarised): 36 s (720 k-points) and 87 s (1,440 k-points) on 16 vCPUs (AMD EPYC).", "r²SCAN single point (14 atoms, 720 k-points, spin-polarised): 78 s on 16 vCPUs (AMD EPYC).", "Together these used 54 vCPU-minutes."]}}